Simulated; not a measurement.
{"material": "Au(001) on TaN-ended Ta₂N(10−11) (ε-Fe₂N structure)", "family": "metal films on conducting carbides and nitrides", "design": {"metal": "Au(001)", "substrate": "Ta2N(10-11):TaN"}, "interface": "Au(001) on TaN-ended Ta₂N(10−11) (ε-Fe₂N structure)", "metal_structure": "fcc", "model": "A clean film on a clean face, at 0 K. It is strained to a common cell with at least six of its atoms to a layer, and never to a smaller one or a multiple of that, even where the two lattices match, so it usually meets the face at many different sites. The work of adhesion is the work to part them, or twice the metal's surface energy if that is less. The contact angle follows from it by the Young–Dupré equation.", "method": "r²SCAN+rVV10 with PAW at 450 eV, in the DFT code. The learned potential PET-MAD searched for the face's reconstruction and the film's placing, and DFT relaxed the lowest that it found, with the ceramic's lower half held and the film's outer layers rigid. There is no dipole correction. Each material's crystal and surface energy, and an insulator's band edges, were calculated once beforehand, and aren't among this design's timed runs.", "check_against_measurements": {"summary": "The work of adhesion was compared with published wetting, mostly read at second hand (Samsonov 1980, Xiao 1996, Nicholas 1998, Frage 2002, and others). Nearly all is of liquid drops, whose works were divided by 0.78, the median ratio of the liquids' measured tensions to the calculated surface energies. Only six pairs on these crystals were scored, too few for a verdict. Changes between Ag, Cu, Co and Ni on TiN were 0.89 J/m² off, against 1.68 for predicting none. The one change of substrate was 2.7 J/m² off, against a single doubtful angle for Co on ZrN, so the least change is supported only for a change of metal. On TiN and TiC, Ag, Cu, Co and Sn came out 0.5 to 1.2 J/m² too high. Pairs that reacted in the laboratory or were disputed were left out, though some are allowed here, such as Co on TiC. The angle was not scored, and the height is unchecked. Those six are all on the rock salt structure. Two that were found later, Cu on Mo₂C and Ag on Ti₂SnC, were missed by 0.1 and 0.2 J/m². The second was calculated to wet fully, so its value is just twice silver's surface energy. The other structures are unchecked, as are films of Sb, Bi and compounds.", "properties": {"work of adhesion": {"bar": "missed, with an error in a change of 1.30 J/m² where at most 0.45 was allowed, on 4 independent changes where 8 were needed", "least_change_taken_as_resolved": "1.5 J/m²"}}}, "warnings": ["This face's ending names its highest atoms, or an ionic crystal's highest cation, which needn't make up its whole outer plane."], "caution": "Some of these results are doubtful; see the notes after them.", "work_of_adhesion_J_per_m2": 2.57, "work_to_part_J_per_m2": 2.57, "work_to_part_before_sides_relax_J_per_m2": 3.31, "work_to_part_by_PET_MAD_J_per_m2": 1.99, "given_back_as_sides_relax_J_per_m2": {"film": 0.36, "ceramic": 0.38}, "contact_angle_degrees": 32, "metal_surface_energy_J_per_m2": 1.39, "ceramic_surface_energy_mean_of_both_faces_J_per_m2": 3.28, "first_layer_above_highest_ceramic_atom_angstrom": 1.83, "first_layer_to_nearest_ceramic_atom": {"Au–Ta": {"least_angstrom": 2.65, "mean_angstrom": 2.84, "film_atoms": 17, "film_atoms_near_the_least": 14, "near_means_within_angstrom": 0.35}, "Au–N": {"least_angstrom": 2.34, "mean_angstrom": 3.01, "film_atoms": 17, "film_atoms_near_the_least": 1, "near_means_within_angstrom": 0.35}}, "in_the_top_angstrom_of_a_cell_of_the_bare_face": "2 N and 2 Ta", "area_angstrom2": 141.8, "film_principal_strains": [0.0018, -0.0093], "angle_as_laid_between_film_shortest_in_plane_bond_and_face_shortest_repeat_degrees": 15.8, "k_mesh": [3, 2, 1], "crystals": ["Ta₂N is indexed in P-31m, with a = 5.279 Å, c = 4.921 Å, as DFT relaxed it. It started from the Materials Project's entry mp-1079438, which PET-MAD relaxed first."], "structure_relaxed_by_PET_MAD": {"cell_angstrom": [[-9.147, -4.913, 0.0], [10.572, -9.826, 0.0], [0.0, 0.0, 28.655]], "elements": ["Ta", "Ta", "Ta", "Ta", "Ta", "Ta", "Ta", "Ta", "Ta", "Ta", "Ta", "Ta", "N", "N", "N", "N", "Ta", "Ta", "Ta", "Ta", "N", "N", "N", "N", "Ta", "Ta", "Ta", "Ta", "N", "N", "N", "N", "Ta", "Ta", "Ta", "Ta", "Ta", "Ta", "Ta", "Ta", "Ta", "Ta", "Ta", "Ta", "Ta", "Ta", "Ta", "Ta", "N", "N", "N", "N", "Ta", "Ta", "Ta", "Ta", "N", "N", "N", "N", "Ta", "Ta", "Ta", "Ta", "N", "N", "N", "N", "Ta", "Ta", "Ta", "Ta", "Ta", "Ta", "Ta", "Ta", "Ta", "Ta", "Ta", "Ta", "Ta", "Ta", "Ta", "Ta", "N", "N", "N", "N", "Ta", "Ta", "Ta", "Ta", "N", "N", "N", "N", "Ta", "Ta", "Ta", "Ta", "N", "N", "N", "N", "Ta", "Ta", "Ta", "Ta", "Au", "Au", "Au", "Au", "Au", "Au", "Au", "Au", "Au", "Au", "Au", "Au", "Au", "Au", "Au", "Au", "Au", "Au", "Au", "Au", "Au", "Au", "Au", "Au", "Au", "Au", "Au", "Au", "Au", "Au", "Au", "Au", "Au", "Au", "Au", "Au", "Au", "Au", "Au", "Au", "Au", "Au", "Au", "Au", "Au", "Au", "Au", "Au", "Au", "Au", "Au", "Au", "Au", "Au", "Au", "Au", "Au", "Au", "Au", "Au", "Au", "Au", "Au", "Au", "Au", "Au", "Au", "Au"], "positions_angstrom": [[3.146, -8.196, 5.5], [-4.07, -8.196, 5.5], [-2.14, -3.283, 5.5], [1.216, -13.109, 5.5], [0.526, -7.703, 5.998], [2.456, -2.789, 5.998], [-4.76, -2.789, 5.998], [7.742, -7.703, 5.998], [-1.783, -5.879, 6.497], [0.148, -0.966, 6.497], [3.503, -10.792, 6.497], [5.434, -5.879, 6.497], [0.276, -5.761, 6.634], [-6.941, -5.761, 6.634], [5.561, -10.674, 6.634], [-1.655, -10.674, 6.634], [2.37, -5.699, 6.986], [-4.847, -5.699, 6.986], [7.656, -10.612, 6.986], [0.439, -10.612, 6.986], [3.866, -7.167, 7.172], [-3.35, -7.167, 7.172], [-1.419, -2.254, 7.172], [1.936, -12.08, 7.172], [-1.898, -8.73, 7.468], [0.033, -3.817, 7.468], [3.388, -13.643, 7.468], [5.318, -8.73, 7.468], [0.245, -8.614, 7.834], [2.176, -3.701, 7.834], [-5.041, -3.701, 7.834], [7.462, -8.614, 7.834], [2.393, -8.503, 8.128], [-4.824, -8.503, 8.128], [-2.893, -3.59, 8.128], [0.462, -13.416, 8.128], [0.053, -6.654, 8.697], [-7.164, -6.654, 8.697], [5.338, -11.567, 8.697], [-1.878, -11.567, 8.697], [4.318, -6.433, 9.16], [-2.898, -6.433, 9.16], [-0.967, -1.52, 9.16], [2.388, -11.346, 9.16], [0.046, -9.472, 9.782], [1.977, -4.559, 9.782], [-5.24, -4.559, 9.782], [7.263, -9.472, 9.782], [2.184, -9.366, 10.05], [4.115, -4.453, 10.05], [-3.102, -4.453, 10.05], [9.401, -9.366, 10.05], [-2.891, -9.243, 10.321], [-0.961, -4.342, 10.335], [2.399, -14.164, 10.328], [4.33, -9.254, 10.326], [0.536, -5.852, 10.635], [-6.687, -5.845, 10.644], [5.822, -10.764, 10.643], [-1.404, -10.762, 10.629], [1.982, -7.413, 10.959], [-5.243, -7.406, 10.958], [-3.3, -2.496, 10.956], [0.05, -12.317, 10.954], [4.114, -7.33, 11.196], [-3.106, -7.302, 11.186], [-1.169, -2.422, 11.2], [2.188, -12.234, 11.192], [-0.968, -7.142, 11.432], [0.97, -2.234, 11.435], [4.328, -12.064, 11.436], [6.248, -7.146, 11.431], [3.944, -5.361, 11.997], [-3.297, -5.35, 12.033], [9.238, -10.286, 11.993], [2.025, -10.28, 12.012], [0.975, -5.053, 12.591], [-6.251, -5.046, 12.611], [6.249, -9.977, 12.618], [-0.994, -9.944, 12.576], [3.967, -8.223, 13.23], [-3.269, -8.182, 13.193], [-1.319, -3.286, 13.266], [2.031, -13.109, 13.219], [-1.089, -8.005, 13.424], [0.856, -3.099, 13.391], [4.191, -12.912, 13.391], [6.131, -8.015, 13.42], [1.038, -8.054, 13.619], [2.96, -3.115, 13.699], [-4.25, -3.103, 13.736], [8.244, -8.038, 13.638], [2.498, -9.581, 13.962], [4.445, -4.633, 13.901], [-2.778, -4.671, 13.956], [9.733, -9.559, 13.897], [-1.233, -6.091, 14.253], [0.646, -1.195, 14.256], [4.019, -11.033, 14.325], [5.946, -6.098, 14.251], [0.888, -6.149, 14.382], [-6.379, -6.085, 14.467], [6.166, -10.975, 14.412], [-1.13, -10.972, 14.406], [2.883, -5.887, 14.722], [-4.412, -5.744, 14.842], [8.196, -10.797, 14.743], [0.862, -10.818, 14.716], [-6.475, -6.075, 16.887], [-9.416, -8.323, 16.107], [-6.725, -8.86, 16.584], [-4.043, -10.024, 16.771], [-12.061, -12.591, 15.992], [-10.038, -10.997, 16.944], [-7.253, -11.74, 17.127], [-4.702, -12.684, 16.088], [-0.532, -12.888, 16.465], [-10.243, -14.611, 16.906], [-7.46, -14.604, 17.016], [-4.695, -15.275, 16.95], [-1.879, -15.251, 17.217], [-9.477, -5.595, 16.821], [-6.829, -17.616, 16.142], [-4.154, -18.162, 16.422], [-12.064, -8.26, 16.576], [-7.812, -4.421, 18.824], [-10.956, -7.086, 18.99], [-8.125, -7.299, 18.882], [-5.254, -7.674, 18.885], [-14.128, -9.745, 18.883], [-11.391, -9.884, 19.021], [-8.474, -10.063, 19.016], [-5.587, -10.494, 19.046], [-2.681, -10.831, 19.02], [-11.636, -12.813, 18.806], [-8.845, -13.087, 19.034], [-5.863, -13.399, 19.012], [-3.092, -13.588, 18.975], [-0.105, -14.0, 19.06], [-9.021, -16.131, 18.92], [-6.22, -16.4, 18.995], [-3.355, -16.734, 19.03], [-6.612, -6.033, 21.105], [-9.756, -8.634, 21.105], [-6.898, -8.923, 21.105], [-4.04, -9.212, 21.105], [-12.901, -11.235, 21.105], [-10.043, -11.524, 21.105], [-7.185, -11.813, 21.105], [-4.327, -12.102, 21.105], [-1.469, -12.391, 21.105], [-10.33, -14.414, 21.105], [-7.472, -14.703, 21.105], [-4.614, -14.992, 21.105], [-1.756, -15.281, 21.105], [-9.47, -5.744, 21.105], [-7.759, -17.593, 21.105], [-4.901, -17.882, 21.105], [-12.614, -8.345, 21.105], [-7.898, -4.443, 23.155], [-11.042, -7.044, 23.155], [-8.184, -7.333, 23.155], [-5.326, -7.622, 23.155], [-14.187, -9.645, 23.155], [-11.329, -9.934, 23.155], [-8.471, -10.223, 23.155], [-5.613, -10.512, 23.155], [-2.755, -10.801, 23.155], [-11.616, -12.824, 23.155], [-8.758, -13.113, 23.155], [-5.9, -13.402, 23.155], [-3.042, -13.691, 23.155], [-0.184, -13.98, 23.155], [-9.044, -16.003, 23.155], [-6.186, -16.292, 23.155], [-3.328, -16.582, 23.155]]}, "structure_relaxed_by_DFT": {"cell_angstrom": [[-9.147, -4.913, 0.0], [10.572, -9.826, 0.0], [0.0, 0.0, 28.655]], "elements": ["Ta", "Ta", "Ta", "Ta", "Ta", "Ta", "Ta", "Ta", "Ta", "Ta", "Ta", "Ta", "N", "N", "N", "N", "Ta", "Ta", "Ta", "Ta", "N", "N", "N", "N", "Ta", "Ta", "Ta", "Ta", "N", "N", "N", "N", "Ta", "Ta", "Ta", "Ta", "Ta", "Ta", "Ta", "Ta", "Ta", "Ta", "Ta", "Ta", "Ta", "Ta", "Ta", "Ta", "N", "N", "N", "N", "Ta", "Ta", "Ta", "Ta", "N", "N", "N", "N", "Ta", "Ta", "Ta", "Ta", "N", "N", "N", "N", "Ta", "Ta", "Ta", "Ta", "Ta", "Ta", "Ta", "Ta", "Ta", "Ta", "Ta", "Ta", "Ta", "Ta", "Ta", "Ta", "N", "N", "N", "N", "Ta", "Ta", "Ta", "Ta", "N", "N", "N", "N", "Ta", "Ta", "Ta", "Ta", "N", "N", "N", "N", "Ta", "Ta", "Ta", "Ta", "Au", "Au", "Au", "Au", "Au", "Au", "Au", "Au", "Au", "Au", "Au", "Au", "Au", "Au", "Au", "Au", "Au", "Au", "Au", "Au", "Au", "Au", "Au", "Au", "Au", "Au", "Au", "Au", "Au", "Au", "Au", "Au", "Au", "Au", "Au", "Au", "Au", "Au", "Au", "Au", "Au", "Au", "Au", "Au", "Au", "Au", "Au", "Au", "Au", "Au", "Au", "Au", "Au", "Au", "Au", "Au", "Au", "Au", "Au", "Au", "Au", "Au", "Au", "Au", "Au", "Au", "Au", "Au"], "positions_angstrom": [[3.146, -8.196, 5.5], [-4.07, -8.196, 5.5], [-2.14, -3.283, 5.5], [1.216, -13.109, 5.5], [0.526, -7.703, 5.998], [2.456, -2.789, 5.998], [-4.76, -2.789, 5.998], [7.742, -7.703, 5.998], [-1.783, -5.879, 6.497], [0.148, -0.966, 6.497], [3.503, -10.792, 6.497], [5.434, -5.879, 6.497], [0.276, -5.761, 6.634], [-6.941, -5.761, 6.634], [5.561, -10.674, 6.634], [-1.655, -10.674, 6.634], [2.37, -5.699, 6.986], [-4.847, -5.699, 6.986], [7.656, -10.612, 6.986], [0.439, -10.612, 6.986], [3.866, -7.167, 7.172], [-3.35, -7.167, 7.172], [-1.419, -2.254, 7.172], [1.936, -12.08, 7.172], [-1.898, -8.73, 7.468], [0.033, -3.817, 7.468], [3.388, -13.643, 7.468], [5.318, -8.73, 7.468], [0.245, -8.614, 7.834], [2.176, -3.701, 7.834], [-5.041, -3.701, 7.834], [7.462, -8.614, 7.834], [2.393, -8.503, 8.128], [-4.824, -8.503, 8.128], [-2.893, -3.59, 8.128], [0.462, -13.416, 8.128], [0.053, -6.654, 8.697], [-7.164, -6.654, 8.697], [5.338, -11.567, 8.697], [-1.878, -11.567, 8.697], [4.318, -6.433, 9.16], [-2.898, -6.433, 9.16], [-0.967, -1.52, 9.16], [2.388, -11.346, 9.16], [0.046, -9.472, 9.782], [1.977, -4.559, 9.782], [-5.24, -4.559, 9.782], [7.263, -9.472, 9.782], [2.184, -9.366, 10.05], [4.115, -4.453, 10.05], [-3.102, -4.453, 10.05], [9.401, -9.366, 10.05], [-2.891, -9.253, 10.297], [-0.959, -4.344, 10.304], [2.401, -14.166, 10.298], [4.332, -9.26, 10.304], [0.524, -5.872, 10.61], [-6.697, -5.866, 10.611], [5.81, -10.782, 10.614], [-1.415, -10.786, 10.604], [1.983, -7.416, 10.951], [-5.246, -7.41, 10.935], [-3.305, -2.498, 10.949], [0.05, -12.319, 10.94], [4.107, -7.337, 11.181], [-3.113, -7.316, 11.167], [-1.178, -2.425, 11.171], [2.18, -12.246, 11.172], [-0.972, -7.173, 11.398], [0.968, -2.26, 11.408], [4.329, -12.086, 11.421], [6.243, -7.179, 11.406], [3.933, -5.372, 11.975], [-3.322, -5.367, 11.998], [9.22, -10.292, 11.966], [2.011, -10.29, 11.98], [0.923, -5.078, 12.57], [-6.299, -5.076, 12.582], [6.21, -10.01, 12.599], [-1.034, -9.982, 12.556], [3.96, -8.226, 13.212], [-3.279, -8.177, 13.177], [-1.334, -3.291, 13.207], [2.014, -13.118, 13.184], [-1.12, -8.034, 13.358], [0.831, -3.12, 13.336], [4.162, -12.948, 13.344], [6.102, -8.039, 13.373], [1.014, -8.063, 13.592], [2.942, -3.118, 13.655], [-4.267, -3.112, 13.681], [8.217, -8.057, 13.613], [2.501, -9.585, 13.927], [4.438, -4.629, 13.878], [-2.78, -4.655, 13.911], [9.723, -9.571, 13.869], [-1.271, -6.093, 14.15], [0.631, -1.205, 14.195], [3.999, -11.06, 14.26], [5.921, -6.104, 14.188], [0.856, -6.174, 14.358], [-6.393, -6.115, 14.429], [6.159, -11.022, 14.392], [-1.159, -11.012, 14.396], [2.846, -5.895, 14.648], [-4.411, -5.774, 14.748], [8.175, -10.839, 14.681], [0.842, -10.833, 14.631], [-6.572, -6.041, 16.757], [-9.597, -8.224, 15.998], [-6.857, -8.855, 16.548], [-4.079, -9.923, 16.658], [-12.022, -12.519, 15.963], [-10.006, -10.878, 16.822], [-7.283, -11.77, 17.004], [-4.655, -12.599, 16.078], [-0.572, -12.872, 16.44], [-10.312, -14.62, 16.745], [-7.515, -14.582, 16.92], [-4.703, -15.18, 16.854], [-1.862, -15.251, 17.125], [-9.454, -5.53, 16.762], [-6.914, -17.569, 16.131], [-4.287, -18.107, 16.322], [-12.239, -8.37, 16.637], [-7.82, -4.397, 18.75], [-10.967, -7.095, 18.848], [-8.136, -7.292, 18.752], [-5.25, -7.631, 18.704], [-14.139, -9.722, 18.716], [-11.399, -9.916, 18.91], [-8.463, -10.06, 18.893], [-5.613, -10.459, 18.889], [-2.702, -10.807, 18.87], [-11.641, -12.807, 18.718], [-8.87, -13.069, 18.887], [-5.884, -13.368, 18.876], [-3.117, -13.546, 18.787], [-0.143, -13.986, 18.954], [-9.046, -16.103, 18.766], [-6.248, -16.362, 18.835], [-3.388, -16.689, 18.895], [-6.621, -6.021, 20.898], [-9.766, -8.622, 20.898], [-6.908, -8.911, 20.898], [-4.05, -9.2, 20.898], [-12.91, -11.224, 20.898], [-10.052, -11.512, 20.898], [-7.194, -11.802, 20.898], [-4.336, -12.09, 20.898], [-1.478, -12.38, 20.898], [-10.339, -14.403, 20.898], [-7.481, -14.692, 20.898], [-4.623, -14.981, 20.898], [-1.765, -15.27, 20.898], [-9.479, -5.732, 20.898], [-7.768, -17.582, 20.898], [-4.91, -17.871, 20.898], [-12.624, -8.333, 20.898], [-7.906, -4.432, 22.949], [-11.051, -7.033, 22.949], [-8.193, -7.322, 22.949], [-5.335, -7.611, 22.949], [-14.196, -9.634, 22.949], [-11.338, -9.923, 22.949], [-8.48, -10.212, 22.949], [-5.622, -10.501, 22.949], [-2.764, -10.79, 22.949], [-11.625, -12.813, 22.949], [-8.767, -13.102, 22.949], [-5.909, -13.391, 22.949], [-3.051, -13.68, 22.949], [-0.193, -13.969, 22.949], [-9.053, -15.992, 22.949], [-6.195, -16.281, 22.949], [-3.337, -16.57, 22.949]]}, "notes_on_the_results": {"warnings": ["The first layer's atoms have moved sideways against one another by 0.6 Å in rms, so that layer has turned or rearranged under the rest of the film, and the results are for that structure. In PET-MAD this placing takes 1.99 J/m² to part, against a median of 1.99 for all 16."]}, "run_times": ["search of a film's placings with PET-MAD (176 atoms): 211 s on 16 vCPUs (AMD EPYC).", "r²SCAN+rVV10 relaxation of a slab, 6 runs (68 to 176 atoms): 101 to 1,952 s each on 16 vCPUs (AMD EPYC)."]}